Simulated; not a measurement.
{"formula": "C16H8Br2N2", "space_group": "Cc", "property": "orbital make-up of the electronic states", "method": {"name": "r²SCAN+rVV10, with Löwdin's projections of the states", "program": "our DFT code", "known_error": "In our tests on 61 crystals, our DFT code and VASP agreed within 0.05 eV on a centre and 1 point on a share nine times in ten, but another choice of orbitals often changes a share by 10 to 60% of itself, and typically moves a centre by 0.1 eV, or by 0.3 for an early metal's d and 0.7 for a metal's p."}, "notes": ["Our DFT code projects the states on free atoms' orbitals, made orthogonal by Löwdin's method, and our own script averages over energy, so counts and shares are approximate.", "A shell's centre is the mean energy of the middle 80% of its filled states, over all its element's atoms, and its marks are the means around their 10% and 90% points. Its count includes its share of the bonds, so a formally empty shell has one too.", "What a shell has below the lowest energy that is counted, as in the 2s bands of N, O and F, is left out, so its count can be short.", "Energies are from the valence-band top, and states are counted down to −12 eV. A shell may have gaps between its marks, so its centre is a mean and needn't be a level. Weight in a distant band can pull a mark far out, and the centre too.", "The shares of the highest filled and the lowest empty state are means over any states that are degenerate with them. Those within 0.3 eV can differ, since a flatter band nearby can outweigh that state.", "The rest of the states lies in shells that aren't named, such as most elements' outer s, or in no orbital, as between the atoms.", "These states are calculated without spin–orbit coupling, which would split Br 4p.", "The remaining notes are on the crystal's structure and ground state.", "In a crystal of molecules, the gap in r²SCAN+rVV10 was typically 35 to 45% narrower than by G₀W₀ in our tests."], "values": {"filled_shells": {"C 2p": {"electrons_per_atom": 2.7, "centre_eV": -5.02, "lower_mark_eV": -9.5, "upper_mark_eV": -1.4}, "H 1s": {"electrons_per_atom": 0.7, "centre_eV": -6.04, "lower_mark_eV": -9.8, "upper_mark_eV": -3.3}, "N 2p": {"electrons_per_atom": 3.5, "centre_eV": -3.78, "lower_mark_eV": -4.9, "upper_mark_eV": -2.3}, "Br 4p": {"electrons_per_atom": 4.9, "centre_eV": -2.85, "lower_mark_eV": -6.3, "upper_mark_eV": -1.3}}, "shares_within_0.3_eV_of_the_valence_band_top_percent": {"C 2p": 78, "Br 4p": 18, "N 2p": 2, "the rest": 1}, "shares_within_0.3_eV_of_the_conduction_band_bottom_percent": {"C 2p": 79, "N 2p": 16, "Br 4p": 2, "the rest": 3}, "shares_of_the_highest_filled_state_percent": {"C 2p": 81, "Br 4p": 16, "N 2p": 3, "the rest": 1}, "shares_of_the_lowest_empty_state_percent": {"C 2p": 79, "N 2p": 16, "Br 4p": 2, "the rest": 3}}, "structure": {"cell": {"a": 13.665, "b": 11.855, "c": 8.393, "beta": 102.24}, "sites": [["C", "4a", 0, -0.0005, 0], ["C", "4a", 0.013, 0.3184, 0.9817], ["C", "4a", 0.0348, 0.1059, 0.974], ["C", "4a", 0.0747, 0.3603, 0.8917], ["C", "4a", 0.199, 0.2272, 0.2971], ["C", "4a", 0.2713, 0.2425, 0.1999], ["C", "4a", 0.285, 0.0366, 0.1627], ["C", "4a", 0.3032, 0.3512, 0.1741], ["C", "4a", 0.3117, 0.1489, 0.1325], ["C", "4a", 0.3644, 0.4186, 0.6008], ["C", "4a", 0.3754, 0.3703, 0.0815], ["C", "4a", 0.3819, 0.168, 0.0366], ["C", "4a", 0.4002, 0.3121, 0.5777], ["C", "4a", 0.4127, 0.2762, 0.0115], ["C", "4a", 0.4126, 0.4844, 0.06], ["C", "4a", 0.4847, 0.297, 0.5091], ["H", "4a", 0.043, 0.0723, 0.4741], ["H", "4a", 0.1021, 0.1123, 0.9265], ["H", "4a", 0.2723, 0.4203, 0.232], ["H", "4a", 0.2971, 0.4252, 0.649], ["H", "4a", 0.3609, 0.2387, 0.6098], ["H", "4a", 0.4125, 0.0971, 0.9822], ["H", "4a", 0.4675, 0.287, 0.9367], ["H", "4a", 0.476, 0.1183, 0.542], ["N", "4a", 0.1392, 0.2165, 0.375], ["N", "4a", 0.267, 0.0567, 0.6862], ["Br", "4a", 0.0927, 0.4813, 0.382], ["Br", "4a", 0.1468, 0.2787, 0.764]], "relaxed_in": "r²SCAN+rVV10", "starting_structure": "a measured one from the Crystallography Open Database"}, "ground_state": {"method": "r²SCAN+rVV10", "program": "our DFT code", "energy_above_hull_meV_per_atom": 397, "magnetic_order": "none"}, "run_times": {"this_property": ["Our DFT code, r²SCAN+rVV10 single point with density of states (56 atoms, 3×3×3 k-mesh, 7×7×7 k-mesh for the density of states): 3.8 min on 16 vCPUs (AMD EPYC)."]}}